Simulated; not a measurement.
{"title": "On amorphous HfF₄, one Hf atom takes 1 Br in exchange for the surface's halide", "sort": "ligand exchange", "process": "A model of a step in thermal atomic layer etching. Materials and reagents are varied systematically, so this pair needn't be a known or workable etch.", "surface": "amorphous HfF₄. The reacting atom is one of the top Hf atoms, chosen for its low coordination. It starts with 6 F as neighbours, of which 2 F are terminal.", "notation": "Each energy is that of its equation's right side less the left, so it's negative where energy is released. What isn't in square brackets is a gas.", "series": [{"series": "On fluorides and fluorinated surfaces, a metal atom takes 1 Br in exchange for the surface's halide", "what_changes": "the surface", "here": "amorphous HfF₄"}, {"series": "On surfaces of HfF₄, a metal atom takes 1 Br in exchange for the surface's halide", "what_changes": "the face or the site", "here": "amorphous HfF₄"}, {"series": "On amorphous HfF₄, one Hf atom takes 1 of an anionic ligand in exchange for the surface's halide", "what_changes": "the ligand", "here": "Br"}, {"series": "On amorphous HfF₄, one Hf atom takes one Br after another", "what_changes": "their number", "here": 1}], "method": {"slab": "The slab is the lowest of 16 melts that were quenched within about 25 ps by the learned potential PET-MAD with D3(BJ). Both its sides were relaxed in r²SCAN+rVV10 before its lowest atoms were held. For this record DFT relaxed all but the 41 held atoms of the slab's 105 (Hf₂₁F₈₄), in a periodic cell of 11.80 by 11.80 Å at 90° (1.39 nm²) that is 30 Å high.", "dft": "Plane-wave PAW DFT in our DFT code, with a cutoff of 570 eV (around which the plane waves fade out), the Γ point alone, Gaussian smearing of 0.02 eV and a dipole correction. Each gas is one molecule in a box, at the same cutoff. Structures were converged on r²SCAN+rVV10's own forces, to 0.03 eV/Å unless a doubt says otherwise, by our optimiser, in which a learned potential only chooses the next point. Each energy is then a single point with a search for lower electronic states, magnetic ones included. The values in HSE06-D3(BJ), rev-vdW-DF2, RPBE and ωB97M-V are such single points on r²SCAN+rVV10's structures, and not those methods' own minima or saddles. RPBE has no dispersion term, so can put a state that dispersion binds, as it does a large adsorbed molecule, far too high.", "search": "Each changed surface was searched with the potential PET-MAD-S 1.6, learned from r²SCAN without spin, with D3(BJ) added, in 144 to 480 relaxations from random starts, short hot dynamics, ligands placed anew and hops of anions. Only forms in which every ligand is whole and bonded to the reacting atom, and no other metal atom has moved by over 1.6 Å, were counted. Those counts include a deeper search, from new starts and with more moves of anions, for the surface without its Hf atom and 4 F. Molecules' shapes and spins were searched with the learned potential OrbMol-v2. DFT relaxed the lowest one or few of each, and its own lowest is given. A lower form may exist."}, "known_errors": ["This sort missed our check against the temperatures at which chlorosilanes and TiCl₄ begin to etch fluoride powders, which tests only an order. Over 17 cases, the energy of an atom's whole removal from one flat face in r²SCAN+rVV10 put 28 of 38 like pairs (74%) in the measured order, where the mark was 75% and chance gives 50%. Those cases rest on seven slabs, and no other ligand or sort of surface was tested.", "A search with twice the effort and another seed led DFT to a form of one of the changed surfaces over 0.1 eV lower in 11 of 46 repeated cases (by up to 1.33 eV). Those repeats were made without any deeper search. On halides, slabs with 1.5 to 2.1 times the atoms changed 12 cases' energies by 0.076 eV on average (2.1% of their mean size), and by at most 0.22. VASP, on the same structures and where it found the same total moments, changed 26 cases' energies by 0.035 eV on average (1.3% of their mean size), and by at most 0.18. A finer k-mesh changed 24 cases' energies by 0.007 eV on average (0.2% of their mean size), and by at most 0.08.", "With two or more ligands on the atom, one search alone can miss a far lower form. ", "Molecules and crystals passed our check of the changes between like cases, against measured or tabulated enthalpies, which include the vibrations that these energies lack. r²SCAN+rVV10's mean errors, with their shares of the enthalpies' mean size, were 0.17 eV (5%) for 19 sublimations of halides, 0.10 eV (9%) for 13 gaseous dimers and adducts, 0.31 eV (33%) for 9 gas reactions that each exchange two to four F for Cl (half of it from InF₃ alone) and 0.33 eV (35%) for 4 reactions that form gaseous acetylacetonates. In the first two groups its values mostly lie above the enthalpies. On r²SCAN+rVV10's structures the four shares were 4, 8, 50 and 52% in HSE06-D3(BJ); 11, 10, 39 and 46% in rev-vdW-DF2; 43, 42, 41 and 53% in RPBE; 4, 5, 35 and 24% in ωB97M-V.", "Energies are electronic ones, extrapolated to no smearing, with no zero-point, thermal or entropy terms and no spin–orbit coupling. They hold for this slab and coverage, and the slab's size wasn't varied for this case.", "These are differences between minima. No barrier was calculated, nor any decomposition of the ligands, and each gas is the one written molecule, though some would condense or form larger ones."], "doubts": ["An amorphous surface has many unlike sites, and this is one site of one small model."], "values": [{"quantity": "energy to take up the last ligand from its acid", "definition": "[the starting surface] + HBr → [the surface with 1 Br on its Hf atom and 1 F fewer] + HF", "eV": {"r²SCAN+rVV10": 0.17, "HSE06-D3(BJ)": 0.06, "rev-vdW-DF2": 0.22, "ωB97M-V": 0.17}}, {"quantity": "energy for the atom to leave with its ligands", "definition": "[the surface with 1 Br on its Hf atom and 1 F fewer] → [the surface without its Hf atom and 4 F] + HfF₃Br", "eV": {"r²SCAN+rVV10": 3.0, "HSE06-D3(BJ)": 2.77, "rev-vdW-DF2": 2.22, "ωB97M-V": 3.06}}, {"quantity": "energy for the atom to leave as its plain halide", "definition": "[the starting surface] → [the surface without its Hf atom and 4 F] + HfF₄", "eV": {"r²SCAN+rVV10": 3.0, "HSE06-D3(BJ)": 2.72, "rev-vdW-DF2": 2.23, "ωB97M-V": 3.05}}, {"quantity": "energy of the whole removal from this site", "definition": "[the starting surface] + HBr → [the surface without its Hf atom and 4 F] + HfF₃Br + HF", "eV": {"r²SCAN+rVV10": 3.17, "HSE06-D3(BJ)": 2.83, "rev-vdW-DF2": 2.44, "ωB97M-V": 3.23}}, {"quantity": "energy to take up the last ligand from another reagent", "definition": "[the starting surface] + SiBr₄ → [the surface with 1 Br on its Hf atom and 1 F fewer] + SiFBr₃", "eV": {"HSE06-D3(BJ)": -0.34, "rev-vdW-DF2": -0.26, "RPBE": -0.08, "ωB97M-V": -0.37}}, {"quantity": "energy of the whole removal from this site by that reagent", "definition": "[the starting surface] + SiBr₄ → [the surface without its Hf atom and 4 F] + HfF₃Br + SiFBr₃", "eV": {"r²SCAN+rVV10": 2.62, "HSE06-D3(BJ)": 2.43, "rev-vdW-DF2": 1.96, "ωB97M-V": 2.69}}], "states": {"about": "All of these are r²SCAN+rVV10's, unless a key names another method. An atom's number is its place in the cell, and a bonded neighbour is any atom within about 1.3 times the sum of the covalent radii. A slab's gap and edges are those of the whole thin slab at its k-points, surface states and underside included, so they aren't the material's own. Where a molecule has no bound empty level, its LUMO is a state of its box. The dipole is the whole cell's, and is positive where its positive end is on top. Numbers differ from state to state. Positions are those of the reacting atom, its ligands and their bonded neighbours, or of the atoms around a vacancy, with the vacuum along +z.", "each": [{"state": "the starting surface", "formula": "Hf₂₁F₈₄", "bonded_neighbours_Å": {"Hf101": "F58 1.88, F29 1.88, F81 2.06, F43 2.08, F40 2.08, F64 2.14"}, "bonds_that_tie_it_to_the_surface_Å": {"Hf101": [2.06, 2.08, 2.08, 2.14]}, "bader_charges_e": {"Hf101": 2.89}, "gap_eV": {"r²SCAN+rVV10": 6.51, "HSE06-D3(BJ)": 8.09}, "band_edges_from_the_vacuum_eV": {"r²SCAN+rVV10": {"highest_filled": -10.42, "lowest_empty": -3.9}, "HSE06-D3(BJ)": {"highest_filled": -11.54, "lowest_empty": -3.45}}, "dipole_e_Å": 0.31, "positions_Å": "F29 11.54 6.23 16.30; F40 10.16 8.56 15.70; F43 10.86 7.35 13.63; F58 8.60 5.91 16.45; F64 8.46 6.97 13.86; F81 10.44 4.86 14.20; Hf101 9.96 6.53 15.32"}, {"state": "the surface with 1 Br on its Hf atom and 1 F fewer", "formula": "Hf₂₁BrF₈₃", "other_starts_relaxed_by_dft_lie_higher_by_eV": [0.06, 0.06, 0.28], "bonded_neighbours_Å": {"Hf100": "F29 1.88, F80 2.06, F43 2.07, F40 2.08, F63 2.13, Br105 2.46"}, "bonds_that_tie_it_to_the_surface_Å": {"Hf100": [2.06, 2.07, 2.08, 2.13]}, "ligands'_bonds_to_metal_atoms_Å": ["Br: Br105–Hf100 2.46"], "rise_from_its_starting_place_Å": 0.0, "bader_charges_e": {"Hf100": 2.77, "Br105": -0.56}, "gap_eV": {"r²SCAN+rVV10": 4.59, "HSE06-D3(BJ)": 5.61}, "band_edges_from_the_vacuum_eV": {"r²SCAN+rVV10": {"highest_filled": -8.46, "lowest_empty": -3.87}, "HSE06-D3(BJ)": {"highest_filled": -9.02, "lowest_empty": -3.41}}, "dipole_e_Å": 0.34, "positions_Å": "F29 11.63 6.28 16.18; F40 10.16 8.56 15.69; F43 10.86 7.36 13.63; F63 8.47 6.96 13.87; F80 10.43 4.87 14.19; Hf100 9.97 6.53 15.31; Br105 8.33 5.69 16.94"}, {"state": "HBr", "formula": "HBr", "bonded_neighbours_Å": {"H1": "Br2 1.42"}, "bader_charges_e": {"H1": 0.13, "Br2": -0.13}}, {"state": "HF", "formula": "HF", "bonded_neighbours_Å": {"H1": "F2 0.92"}, "bader_charges_e": {"H1": 0.72, "F2": -0.72}}, {"state": "the surface without its Hf atom and 4 F", "formula": "Hf₂₀F₈₀", "other_starts_relaxed_by_dft_lie_higher_by_eV": [0.06, 0.06, 0.12, 0.28], "bonded_neighbours_Å": {"F39": "Hf86 2.06, Hf93 2.19", "F60": "Hf91 1.89", "Hf86": "F40 1.87, F39 2.06, F75 2.07, F38 2.09, F29 2.10, F41 2.11, F4 2.19", "Hf85": "F17 2.03, F23 2.03, F69 2.04, F49 2.05, F10 2.07, F77 2.08, F63 2.14", "Hf91": "F60 1.89, F30 1.95, F72 2.06, F28 2.10, F66 2.12, F59 2.15, F26 2.18", "F54": "Hf88 1.89", "F77": "Hf85 2.08, Hf99 2.17", "Hf88": "F34 1.89, F54 1.89, F79 2.11, F19 2.13, F64 2.19, F72 2.19, F8 2.30"}, "gap_eV": {"r²SCAN+rVV10": 6.17, "HSE06-D3(BJ)": 7.77}, "dipole_e_Å": 0.2, "positions_Å": "F39 10.83 -3.71 14.05; F54 17.35 -6.09 15.37; F60 8.37 -4.95 13.74; F77 12.93 -8.37 13.70; Hf85 11.38 -7.84 12.42; Hf86 11.46 -1.85 14.67; Hf88 15.67 -5.58 14.66; Hf91 7.07 -4.49 12.45"}, {"state": "HfF₃Br", "formula": "HfBrF₃", "bonded_neighbours_Å": {"Hf1": "F4 1.88, F3 1.88, F2 1.88, Br5 2.47"}, "bader_charges_e": {"Hf1": 2.65, "F2": -0.69, "F3": -0.69, "F4": -0.69, "Br5": -0.6}, "homo_lumo_gap_eV": {"r²SCAN+rVV10": 6.44, "HSE06-D3(BJ)": 7.35}, "positions_Å": "Hf1 8.19 8.30 8.04; F2 8.30 9.47 6.57; F3 8.07 6.54 7.39; F4 9.76 8.46 9.05; Br5 6.22 8.85 9.42"}, {"state": "HfF₄", "formula": "HfF₄", "bonded_neighbours_Å": {"Hf1": "F5 1.89, F2 1.89, F4 1.89, F3 1.89"}, "bader_charges_e": {"Hf1": 2.78, "F5": -0.69}}, {"state": "SiBr₄", "formula": "SiBr₄", "bonded_neighbours_Å": {"Si1": "Br4 2.19, Br3 2.19, Br5 2.19, Br2 2.19"}, "bader_charges_e": {"Si1": 2.72, "Br5": -0.68}}, {"state": "SiFBr₃", "formula": "SiBr₃F", "bonded_neighbours_Å": {"Si1": "F2 1.58, Br3 2.18, Br4 2.18, Br5 2.18"}, "bader_charges_e": {"Si1": 2.94, "F2": -0.86, "Br5": -0.69}}]}, "run_times": ["r²SCAN+rVV10 relaxation in our DFT code, with the learned potential PET-MAD choosing the steps, 15 runs (100 to 105 atoms): 50 to 219 s each on 16 vCPUs (AMD EPYC, Intel Xeon).", "r²SCAN+rVV10 single point in our DFT code, with a search for lower electronic states, 15 runs (100 to 105 atoms): 84 to 973 s each on 16 vCPUs (AMD EPYC, Intel Xeon).", "search for low forms with the learned potential PET-MAD and D3(BJ), 5 runs (100 to 105 atoms): 1,442 to 3,853 s each on 16 vCPUs (AMD EPYC, Intel Xeon).", "search for low forms with the learned potential PET-MAD and D3(BJ) (105 atoms): 1,984 s on 32 vCPUs (AMD EPYC).", "rev-vdW-DF2 single point in our DFT code, with a search for lower electronic states, 4 runs (100 to 105 atoms): 50 to 147 s each on 16 vCPUs (AMD EPYC, AMD EPYC 9755, Intel Xeon).", "RPBE single point in our DFT code, with a search for lower electronic states, 4 runs (100 to 105 atoms): 32 to 134 s each on 16 vCPUs (AMD EPYC, Intel Xeon).", "HSE06-D3(BJ) single point in our DFT code, with a search for lower electronic states (105 atoms): 20 s on one H200.", "ωB97M-V single point in our DFT code, with a search for lower electronic states (105 atoms): 47 s on one H200.", "HSE06-D3(BJ) single point in our DFT code, with a search for lower electronic states, 3 runs (100 to 105 atoms): 699 to 928 s each on 16 vCPUs (Intel Xeon).", "ωB97M-V single point in our DFT code, with a search for lower electronic states, 3 runs (100 to 105 atoms): 2,321 to 3,282 s each on 16 vCPUs (AMD EPYC, Intel Xeon).", "search for a molecule's low forms with the learned potential OrbMol-v2, 6 runs (2 to 5 atoms): 9 to 16 s each on 8 vCPUs (AMD EPYC, Intel Xeon).", "r²SCAN+rVV10 relaxation of a molecule in our DFT code, with the learned potential OrbMol-v2 choosing the steps, 6 runs (2 to 5 atoms): 12 to 24 s each on 16 vCPUs (AMD EPYC).", "r²SCAN+rVV10 single point of a molecule in our DFT code, with a search for lower electronic states, 6 runs (2 to 5 atoms): 32 to 120 s each on 8 vCPUs (AMD EPYC, Intel Xeon).", "rev-vdW-DF2 single point of a molecule in our DFT code, with a search for lower electronic states, 6 runs (2 to 5 atoms): 18 to 67 s each on 8 vCPUs (AMD EPYC, Intel Xeon).", "RPBE single point of a molecule in our DFT code, with a search for lower electronic states, 6 runs (2 to 5 atoms): 9 to 17 s each on 8 vCPUs (AMD EPYC).", "HSE06-D3(BJ) single point of a molecule in our DFT code, with a search for lower electronic states, 2 runs (2 atoms): 19 to 21 s each on 8 vCPUs (AMD EPYC).", "ωB97M-V single point of a molecule in our DFT code, with a search for lower electronic states, 2 runs (2 atoms): 59 to 66 s each on 8 vCPUs (AMD EPYC).", "HSE06-D3(BJ) single point of a molecule in our DFT code, with a search for lower electronic states (5 atoms): 26 s on 16 vCPUs (AMD EPYC).", "ωB97M-V single point of a molecule in our DFT code, with a search for lower electronic states (5 atoms): 93 s on 16 vCPUs (Intel Xeon).", "HSE06-D3(BJ) single point of a molecule in our DFT code, with a search for lower electronic states, 3 runs (5 atoms): 11 s each on one H200.", "ωB97M-V single point of a molecule in our DFT code, with a search for lower electronic states, 2 runs (5 atoms): 17 s each on one H100.", "ωB97M-V single point of a molecule in our DFT code, with a search for lower electronic states (5 atoms): 17 s on one H200."]}